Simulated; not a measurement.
{"formula": "Ir3Si5", "space_group": "P2_1/c", "property": "point defect", "of": {"defect": "Ir vacancy", "site": ["Ir", "4e", 0.0491, 0.2475, 0.2557]}, "method": {"name": "HSE06 supercell at one k-point, with the atoms held where r²SCAN left them after a search in PBEsol, and corrected for its size", "program": "VASP 6.6.1, with our DFT code for the band gap and the permittivities, and pydefect 0.10.1 for the correction", "known_error": "This sort of defect wasn't checked systematically, but donors' levels deeper than 0.1 eV were 0.3 eV from measured ones on average, and anion vacancies' 0.5 eV."}, "notes": ["This method can miss carriers that trap themselves on low-spin Co in its oxides, so it may miss one on Ir here, and a shallow level may in truth be deep.", "Only the nearest neighbours are listed, so longer bonds may be left out.", "A shallow level's depth isn't the hybrid's own, since the model takes its mass and permittivity from the study in r²SCAN.", "The remaining notes are on the crystal's structure and ground state.", "In an intermetallic compound, boride, carbide or silicide of a transition metal, the gap in r²SCAN can be too wide as well as too narrow."], "caution": "Some of these results are doubtful; see the notes after them.", "values": {"host_band_gap_eV": 1.5, "stable_charges": [0, -1, -3], "transition_levels": [{"charges": "0/-1", "above_valence_band_eV": 0.01, "below_conduction_band_eV": 1.49, "kind": "shallow acceptor"}, {"charges": "-1/-3", "above_valence_band_eV": 1.15, "below_conduction_band_eV": 0.35}]}, "structure": {"cell": {"a": 6.427, "b": 14.223, "c": 11.563, "beta": 116.51}, "sites": [["Ir", "4e", 0.0491, 0.2475, 0.2557], ["Ir", "4e", 0.0801, 0.5432, 0.2725], ["Ir", "4e", 0.2332, 0.6642, 0.9941], ["Ir", "4e", 0.236, 0.6662, 0.6329], ["Ir", "4e", 0.4283, 0.0983, 0.1111], ["Ir", "4e", 0.4324, 0.0933, 0.6033], ["Si", "4e", 0.0482, 0.1495, 0.0912], ["Si", "4e", 0.0732, 0.1573, 0.4316], ["Si", "4e", 0.1339, 0.1094, 0.6716], ["Si", "4e", 0.1387, 0.1133, 0.8912], ["Si", "4e", 0.2569, 0.5105, 0.924], ["Si", "4e", 0.2587, 0.5123, 0.7052], ["Si", "4e", 0.328, 0.5566, 0.165], ["Si", "4e", 0.3507, 0.5627, 0.5086], ["Si", "4e", 0.3827, 0.7482, 0.8562], ["Si", "4e", 0.4473, 0.2197, 0.3066]], "relaxed_in": "r²SCAN", "starting_structure": "a calculated one from the Materials Project"}, "ground_state": {"method": "r²SCAN", "program": "our DFT code", "energy_above_hull_meV_per_atom": 0, "magnetic_order": "none"}, "notes_on_the_results": {"notes": ["Charges from +3 to −3 were calculated, in a supercell of 128 atoms whose images lie 11.6 Å apart. There, at one mean-value k-point, away from Γ, VASP relaxed 19 defect structures with PBEsol, and then, with r²SCAN, the best at each charge that the defect held. A relaxation stops, often at its first step in the second functional, once it is predicted to gain under 4 meV more in the first or 8 meV in the second, and that gain is counted. One that runs out of steps may have up to 50 meV left. The size correction (after Kumagai and Oba) uses a static permittivity of 29 to 33 by axis. Of three sites it is on the one that is lowest at a charge of +1, by 0.89 and 1.07 eV in PBEsol. Its other charges were started only there, and on another site its levels may differ. Of the six sites that Ir has, only three were calculated.", "VASP then ran HSE06 on four of the defect's structures and on the perfect cell, with the atoms held. Those are the states that were stable in r²SCAN or might become so, and the hybrid hasn't tested any other charge. The valence-band top is the perfect cell's highest level, moved by r²SCAN's step from its k-point to the true top, and the gap of 1.5 eV is HSE06's by our DFT code. These values leave out spin–orbit coupling, which narrows the ground state's gap by 0.06 eV.", "As the Fermi level rises through the gap, the defect's charge goes from 0 to −1, then −3. (0/−1) is shallow: no deeper state of its hole was found, and a hydrogen-like model with a calculated band mass of 0.96 free-electron masses binds it by roughly 0.013 eV. (−1/−3) lies 1.15 eV above the valence-band top and 0.35 eV below the conduction-band bottom. It takes more than one electron at once (negative U), and there the charge −2 lies 0.26 eV higher. No positive state was found to be stable in the gap.", "Counting from the valence-band top, the study from r²SCAN's energies, in the same gap, has (0/−1) shallow, about 0.013 eV from the valence-band top by a hydrogen-like model; (−1/−3) at 1.20 eV.", "At a charge of −1, its 6 nearest Si (at first 2.35 to 2.48 Å away) move by up to 0.1 Å outwards and 0.6 Å inwards. At a charge of −3, one Si atom nearby moves 1.0 Å towards the site, and then has 3 Si at 2.37 to 2.67 Å and 2 Ir at 2.45 to 2.54 Å.", "In HSE06 some of the charge is in a band at a charge of 0, so that state is left out.", "These further numbers aren't settled. A state at a charge of 0 isn't counted, since some of the charge is in a band. If it is counted, then by HSE06's own states, at 0, −1, −2 and −3, (0/−1) lies 0.17 eV above the valence-band top. The energy of so spread a hole depends on the cell. At its one k-point, the perfect crystal's highest filled level lies 0.09 eV below the valence-band top, and the hole gains up to 0.07 eV by exchange with itself."]}, "run_times": {"this_property": ["Our DFT code, r²SCAN single point (64 atoms, 12 k-points): 14 s on 16 vCPUs (AMD EPYC).", "Our DFT code, HSE06 single point with band energies (64 atoms, 6 k-points, bands at 3 k-points): 5.0 min on 32 vCPUs (AMD EPYC).", "Our DFT code, r²SCAN single point with band energies (64 atoms, 24 k-points, bands at 4 k-points): 25 s on 16 vCPUs (AMD EPYC).", "Our DFT code, r²SCAN DFPT Γ-point phonons, permittivity and Born charges with their ground state (64 atoms, 36 k-points, further k-points of its own for the field's response): 37 min on 16 vCPUs (AMD EPYC).", "pydefect, finite-size charge corrections, 23 runs: 2 to 3 s each on 4 vCPUs, summing to 53 s.", "Its runs, timed or not, include those on the perfect crystal, and the semilocal search for the defect's structures."]}}